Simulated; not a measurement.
{"formula": "HfZrCoNi", "space_group": "F-43m", "property": "magnetic ground state among collinear orders", "method": {"name": "r²SCAN", "program": "dft", "known_error": "On metals of V to Ni other than oxides and halides in our tests, it told rightly whether a magnet has a net moment or is an antiferromagnet in 82 of 96, made strong magnets' net moments 14% too large on average, and gave moments to 13 of 22 that have no magnetic order. Its competing phases and elements may have used any of our builds. Put on one zero, their energies agreed within 0.13 meV per atom in nine of ten, but about one magnetic run in fifty ended in another state."}, "notes": ["The moments are spins alone, and a site's is that within a sphere whose radius is about 0.4 of its atom's shortest bond.", "The values with spin–orbit coupling rest on a further run, with no atom moved and the spins started along c. All the others leave it out.", "The polarisation is averaged over about 0.1 eV.", "Moments that are too large can reverse the polarisation's sign, as they do in iron.", "r²SCAN puts the magnetic metals Cr, Fe and Co too low in energy beside many of their compounds, so one that has been made can seem unstable, most of all where that element is among its competing phases.", "In our tests r²SCAN made most magnetic metals' net moments too large, a few by over half. A weak moment can be several times too large, and even a large one may not be real."], "caution": "Some of these results are doubtful; see the notes after them.", "values": {"magnetic_order": "ferrimagnetic", "kind_of_order_is_decided_in_this_method": true, "net_moment_μB_per_formula_unit": 0.28, "magnetisation_T": 0.051, "site_moments_μB": {"Hf": -0.17, "Zr": -0.19, "Co": 1.44, "Ni": -0.42}, "spin_polarisation_at_fermi_level_percent": 9, "with_spin_orbit": {"sizes_of_spin_moments_μB": {"Hf": 0.17, "Zr": 0.18, "Co": 1.44, "Ni": 0.41}, "net_spin_moment_μB_per_formula_unit": 0.32}, "without_it_on_the_same_k_points": {"sizes_of_spin_moments_μB": {"Hf": 0.17, "Zr": 0.19, "Co": 1.44, "Ni": 0.42}, "net_spin_moment_μB_per_formula_unit": 0.3}, "list_of_orders": [{"order": "parallel spins on Co with Ni opposed", "energy_meV_per_magnetic_atom": 0}, {"order": "spins opposed in 3/4 of the Co–Ni pairs at 3.18 Å and 1/4 of the Co–Co pairs at 4.50 Å", "energy_meV_per_magnetic_atom": 14.9}, {"order": "spins opposed in half of the Co–Ni pairs at 3.18 Å and half of the Co–Co pairs at 4.50 Å", "energy_meV_per_magnetic_atom": 17.8}]}, "structure": {"cell": {"a": 6.367}, "sites": [["Hf", "4a", 0, 0, 0], ["Zr", "4b", 0.5, 0.5, 0.5], ["Co", "4c", 0.25, 0.25, 0.25], ["Ni", "4d", 0.75, 0.75, 0.75]], "relaxed_in": "r²SCAN", "starting_structure": "a calculated one from the Alexandria database"}, "ground_state": {"method": "r²SCAN", "program": "dft", "energy_above_hull_meV_per_atom": 100}, "notes_on_the_results": {"notes": ["By their coarse meshes of k-points, the list's energies can be several meV off.", "This is the lowest state found from seven collinear starts. The list's distances and energies, per Co, are from rougher runs with fewer k-points, on the structure relaxed from parallel spins. With the two compared states relaxed and with the full k-points, the best other state of short period whose large spins aren't parallel (spins opposed in half of the Co–Ni pairs at 3.18 Å and half of Co–Co at 4.50 Å) lies 21 meV per Co higher. An order that turns over less often, as with two layers up and two down, or unevenly, as with one spin in four, lies closer to parallel spins, at +10.9 meV per Co with the full k-points, but isn't counted as the best other state. The list leaves out further states, from +71 up."]}}